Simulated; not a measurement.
{"formula": "Sr4CaFe2O6S2", "space_group": "P-4m2", "property": "altermagnetism and spin splitting", "method": {"name": "r²SCAN", "program": "dft", "known_error": "Its classing of a given order agreed with a second analysis for all 137 antiferromagnets in our tests, so it is as sure as the calculated order and structure."}, "notes": ["In the calculated order, spins are opposed in all of the Fe–Fe pairs at 3.90 Å and in none at 5.51 Å. The real crystal's pattern can be another.", "The remaining notes are on the crystal's structure and ground state.", "r²SCAN can choose the wrong magnetic order, or give one to a crystal that really has none."], "caution": "The crystal's structure or ground state is in some doubt; see the notes after the results.", "structure": {"cell": {"a": 3.898, "c": 16.733}, "sites": [["Sr", "2g", 0, 0.5, 0.2047], ["Sr", "2g", 0, 0.5, 0.4173], ["Ca", "1a", 0, 0, 0], ["Fe", "2g", 0, 0.5, 0.6775], ["O", "2e", 0, 0, 0.3021], ["O", "2f", 0.5, 0.5, 0.3023], ["O", "2g", 0, 0.5, 0.5643], ["S", "2g", 0, 0.5, 0.8877]], "relaxed_in": "r²SCAN", "starting_structure": "a calculated one from the Alexandria database"}, "values": {"is_altermagnet": false, "largest_spin_moment_within_a_sphere_μB": 3.62, "best_other_order_less_best_altermagnet_meV_per_magnetic_atom": -245}, "ground_state": {"method": "r²SCAN", "program": "dft", "energy_above_hull_meV_per_atom": 61, "magnetic_order": "antiferromagnetic"}, "notes_on_the_results": {"notes": ["It isn't an altermagnet, since a translation takes one spin's atoms to the other's, which makes the two spins' bands the same at every k-point. Of the orders that were searched, the best altermagnet lies 245 meV per Fe higher. That compares the best order of each sort on the structure and k-points of the search's rougher runs, and so leaves out what each gains by relaxing.", "The remaining notes are on the crystal's structure and ground state.", "Without a U, the gap in r²SCAN of a compound with moments on an open d shell can be several times too narrow."]}}